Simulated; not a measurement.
{"formula": "Sr6NiPt", "space_group": "P-31c", "property": "Bader charges", "method": {"name": "r²SCAN, with Bader's analysis of the density", "program": "our DFT code", "known_error": "In our tests on over 100 crystals, our DFT code's and VASP's mean charges of an element differed by 0.01 e in the median, and by about 0.3 e at most, in perchlorates, where our DFT code's match a calculation with all the electrons."}, "notes": ["A Bader charge is not an oxidation state: in a salt it's usually smaller, and in an alloy it also counts how the atoms share the space.", "Our own script averages the atoms' charges, and gives any maximum of the density on a bond between two like atoms of a non-metal or metalloid to those atoms.", "Electrons between the atoms, as in an electride, count as an atom's unless the density has a maximum there.", "The values leave out spin–orbit coupling."], "caution": "The crystal's structure or ground state is in some doubt; see the notes after the results.", "values": {"mean_charges_e": {"Sr": 0.91, "Ni": -2.76, "Pt": -2.68}, "mean_basin_volumes_Å3": {"Sr": 35.0, "Ni": 64.1, "Pt": 61.5}}, "structure": {"cell": {"a": 7.38, "c": 14.22}, "sites": [["Sr", "12i", 0.0119, 0.3333, 0.1241], ["Ni", "2b", 0, 0, 0], ["Pt", "2c", "1/3", "2/3", 0.25]], "relaxed_in": "r²SCAN", "starting_structure": "a calculated one from the Alexandria database"}, "ground_state": {"method": "r²SCAN", "program": "our DFT code", "energy_above_hull_meV_per_atom": 56, "magnetic_order": "ferromagnetic", "kind_of_order_is_decided_in_this_method": false}, "notes_on_the_results": {"notes": ["The remaining notes are on the crystal's structure and ground state.", "The magnetic order is undecided, since no order with opposed spins was tried. DFT often gives a metal weak moments that the real one lacks, so this one's may not be real."]}, "run_times": {"this_property": ["Our DFT code, r²SCAN single point with Bader charges, 2 runs (16 atoms, 196 k-points, spin-polarised): 2.5 to 15 min each on 16 vCPUs."]}}